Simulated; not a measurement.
{"formula": "MgZn2V3O8", "space_group": "C2/m", "property": "band gap", "method": {"name": "HSE06, without phonons or spin–orbit coupling", "program": "dft", "known_error": "In our tests on seven magnetic oxides of Ti or V, HSE06's gap was 0.9 to 2.2 eV wider than the measured one."}, "notes": ["Whether the gap is direct is judged in the zone of the magnetic cell, which is twice as large as the crystal's primitive cell and folds its bands.", "HSE06 can hold up moments and open a false gap in a compound that is really a metal, as many with one d electron or a mixed valence are.", "The remaining notes are on the crystal's structure and ground state.", "r²SCAN+U can choose the wrong magnetic order, or give one to a crystal that really has none."], "caution": "The crystal's structure or ground state is in some doubt; see the notes after the results.", "structure": {"cell": {"a": 10.107, "b": 5.939, "c": 5.987, "beta": 125.23}, "sites": [["Mg", "2a", 0, 0, 0], ["Zn", "4i", 0.3755, 0, 0.1328], ["V", "2c", 0, 0, 0.5], ["V", "4f", 0.25, 0.25, 0.5], ["O", "4i", 0.2352, 0, 0.7264], ["O", "4i", 0.246, 0, 0.2777], ["O", "8j", 0.0103, 0.2279, 0.2699]], "relaxed_in": "r²SCAN+U (U = 1 eV on V)", "starting_structure": "a calculated one from the Materials Project"}, "values": {"band_gap_eV": 1.81, "gap_type": "indirect", "least_direct_gap_eV": 1.86, "sizes_of_the_largest_moments_within_atomic_spheres_μB": {"V": 1.47}}, "ground_state": {"method": "r²SCAN+U", "program": "dft", "energy_above_hull_meV_per_atom": 0, "band_gap_eV": 0.64, "magnetic_order": "antiferromagnetic"}, "notes_on_the_results": {"notes": ["The remaining notes are on the crystal's structure and ground state.", "The crystal's relaxation began in space group P-1 with 14 atoms in the primitive cell, and ended within 0.03 Å of the higher symmetry of space group C2/m.", "In its magnetic order, a distortion shifts atoms by up to 0.03 Å, which is averaged out in the structure that is given."]}, "run_times": {"this_property": ["HSE06 single point with band energies (28 atoms, 24 k-points, bands at 5 k-points, spin-polarised): 2.6 min on 16 vCPUs (AMD EPYC)."]}}